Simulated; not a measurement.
{"reaction": "VCl4 + H2O → VCl3(OH) + HCl", "what": "Exchange of Cl in vanadium tetrachloride with H2O, in the gas", "ligands": {"OH": "hydroxo"}, "about": "Each species is calculated as one uncharged molecule in vacuum, in its lowest form found, whatever its form in a real solid, liquid or vapour. Molecules are chosen to fill series, and some have never been made.", "series": ["Exchange of Cl in MCl4 with H2O, in the gas", "Exchange of X in VX4 with H2O, in the gas", "Exchange of Cl in VCl4 with a co-reactant, in the gas"], "method": {"program": "The DFT code, in Gaussian basis sets, with all electrons and scalar relativity (X2C).", "structures": "Shapes, conformers and spins were searched with the learned potential OrbMol-v2. The lowest few of each spin were then relaxed in PBE0-D3(BJ), which also gave the harmonic vibrations. That used x2c-TZVPPall on C and H, and the energies' basis on other atoms.", "energies": "Single points on those structures, each with a search for lower electronic states, in x2c-TZVPPall (quadruple zeta from K on) with added diffuse functions, and with no counterpoise correction. Open shells are unrestricted, and so is a singlet where that lowers it. Each species has the spin that is lowest in ωB97M-V, which is the main method. ωB97M(2) is a double hybrid. Its second-order term can fail badly for a partly filled d shell, above all in the first row.", "CCSD(T)": "On restricted Hartree–Fock orbitals, in x2c-TZVPPall, plus MP2's change on going to x2c-QZVPPall with added diffuse functions. Hf to Hg instead have cc-pwCVTZ-PP and cc-pwCVQZ-PP, with core potentials. The valence is correlated, with any shells just under it, and the rest is frozen. It isn't extrapolated to a complete basis.", "thermal_terms": "An ideal gas at 1 bar, of rigid rotors with PBE0-D3(BJ)'s unscaled harmonic vibrations. The entropy of modes under about 100 cm⁻¹ is damped by Grimme's formula. Only one conformer counts, so entropies and free energies of floppy molecules are rough. All the methods share these terms, and the spin–orbit shift.", "charges_and_bond_orders": "Intrinsic charges and spin populations come from the DFT code's own form of intrinsic atomic orbitals, and bond orders are Wiberg–Mayer indices in similar orbitals.", "spin_orbit_coupling": "Only degenerate radicals' first-order lowering is counted, from their PBE0 orbitals, or for a free atom from the DFT code's built-in PBE atom."}, "check_against_measurements": "This reaction counts as unchecked, as the check had too few cases like it. On 30 measured exchange enthalpies (nearly all the mean, per ligand, of replacing all of a centre's halides, methyls or hydrides with HF or water), ωB97M-V is off by a mean of 5 kJ/mol (11%), and passes the marks that were set beforehand.", "check_of_the_search": "Of 139 random reactions that were searched again, with 2.5 times the effort and other random starts, 0 of 263 species and 2 of 32 saddles came out over 4 kJ/mol lower. The largest fall in a barrier was 41 kJ/mol (13%). The reaction enthalpies moved by a mean of 0.1 kJ/mol (0.04%). That leaves out 1 whose repeat hadn't ended.", "products_less_reactants": {"enthalpy_at_298_K_kJ_per_mol": {"ωB97M-V": 2.9, "PBE0-D3(BJ)": 10.4, "r²SCAN-D4": 9.1, "ωB97M(2)": 10.8, "CCSD(T)": 7.0}, "agreement": "The 5 values leave its sign open, as at least one is within 4 kJ/mol of zero. They span 8 kJ/mol.", "its_parts_kJ_per_mol": {"ωB97M-V electronic energy": 11.4, "spin–orbit shift": 0.0, "PBE0-D3(BJ) zero-point energy": -8.1, "heating to 298 K": -0.5}, "PBE0-D3(BJ)_entropy_at_298_K_J_per_mol_K": 12, "ωB97M-V_Gibbs_energy_at_1_bar_kJ_per_mol": {"298 K": -1, "500 K": -4, "700 K": -8}, "D3(BJ)_dispersion's_part_of_PBE0's_value_kJ_per_mol": 2.5}, "barrier": {"path": "One step, in the reactant's spin, in which one molecule of the co-reactant binds to the centre, and passes a hydrogen to the leaving ligand's donor atom. No other mechanism was searched, and one may be faster. Any complex of the two reactants isn't calculated here. Where a Lewis acid meets a base such as NH3 or H2O, the barrier from their complex can be higher by 100 kJ/mol or more.", "search": "It's the lowest found in 16 tries with the learned potential OrbMol-v2, refined in PBE0-D3(BJ). It was followed downhill to both sides in PBE0-D3(BJ) too.", "check_against_measurements": "This kind of step is unchecked, as the check had no such case. A check on 9 measured activation energies (of β-hydride elimination from alkyls of B, Al and Ga, and of the decay of SiH4, Si2H6 and GeH4) missed its marks, as only 5 gave a saddle in PBE0. With ωB97M-V added for such saddles, 9 of the same cases give one, and ωB97M-V is off by a mean of 10 kJ/mol (6.3%), and most on Si2H6, whose saddle lies under its products. Its changes between like molecules are 83% off, and too few are clear for a verdict.", "from_the_separate_reactants_to_the_saddle_without_tunnelling": {"enthalpy_at_298_K_kJ_per_mol": {"ωB97M-V": 38.7, "PBE0-D3(BJ)": 33.4, "r²SCAN-D4": 27.5, "ωB97M(2)": 46.0, "CCSD(T)": 42.3}, "agreement": "The 5 values agree on its sign. They span 18 kJ/mol, or 48% of ωB97M-V's.", "its_parts_kJ_per_mol": {"ωB97M-V electronic energy": 50.4, "spin–orbit shift": 0.0, "PBE0-D3(BJ) zero-point energy": -7.2, "heating to 298 K": -4.5}, "PBE0-D3(BJ)_entropy_at_298_K_J_per_mol_K": -138, "ωB97M-V_Gibbs_energy_at_1_bar_kJ_per_mol": {"298 K": 80, "500 K": 108, "700 K": 136}, "D3(BJ)_dispersion's_part_of_PBE0's_value_kJ_per_mol": -8.0}, "saddle_in_PBE0-D3(BJ)": {"imaginary_wavenumber_cm⁻¹": 857, "breaking": [{"bond": "O–H", "length_Å": 1.259, "order": 0.35}, {"bond": "V–Cl", "length_Å": 2.629, "order": 0.28}], "forming": [{"bond": "Cl–H", "length_Å": 1.489, "order": 0.54}, {"bond": "V–O", "length_Å": 1.854, "order": 0.7}], "moving_hydrogen's_intrinsic_charge_e": 0.31, "centre's_intrinsic_charge_e": 1.26, "atoms_Å": "V 0.000 0.000 0.000; Cl 0.234 2.138 -0.288; Cl -0.470 -0.034 2.073; Cl 1.925 -0.627 -0.665; Cl -0.866 -2.468 -0.267; O -1.402 -0.124 -1.206; H -1.475 -1.374 -1.073; H -1.711 0.546 -1.822"}}, "rates": {"method": "Transition-state theory for this one path, with no tunnelling or recrossing, for a free precursor molecule in 100 Pa of the co-reactant. It's capped where the step or its reverse would outrun the collisions of hard spheres 5 Å across. Where the two bind by over about 90 kJ/mol, most of the precursor can be held as their complex, and reacts more slowly than this. It's the forward rate alone, in the high-pressure limit, so a small molecule at a reactor's pressure can be far slower, and a surface far faster. The rates aren't checked against measurements, and an error of 10 kJ/mol changes one 8-fold at 300 °C. The methods share their entropies, whose error can be tenfold too, and isn't in the spread.", "200 °C": {"log10_of_the_rate_per_s": {"ωB97M-V": -1.5, "PBE0-D3(BJ)": -0.9, "r²SCAN-D4": -0.3, "ωB97M(2)": -2.3, "CCSD(T)": -1.9}, "spread_across_methods_in_powers_of_ten": 2.0, "in_ωB97M-V": {"set_by": "the saddle", "ΔH_kJ_per_mol": 39, "log10_of_the_prefactor_of_exp(−ΔH/RT)_per_s": 2.8}}, "300 °C": {"log10_of_the_rate_per_s": {"ωB97M-V": -0.7, "PBE0-D3(BJ)": -0.2, "r²SCAN-D4": 0.3, "ωB97M(2)": -1.4, "CCSD(T)": -1.0}, "spread_across_methods_in_powers_of_ten": 1.7, "in_ωB97M-V": {"set_by": "the saddle", "ΔH_kJ_per_mol": 40, "log10_of_the_prefactor_of_exp(−ΔH/RT)_per_s": 3.0}}, "400 °C": {"log10_of_the_rate_per_s": {"ωB97M-V": -0.1, "PBE0-D3(BJ)": 0.3, "r²SCAN-D4": 0.8, "ωB97M(2)": -0.7, "CCSD(T)": -0.4}, "spread_across_methods_in_powers_of_ten": 1.4, "in_ωB97M-V": {"set_by": "the saddle", "ΔH_kJ_per_mol": 41, "log10_of_the_prefactor_of_exp(−ΔH/RT)_per_s": 3.1}}}, "species": [{"species": "VCl4", "name": "vanadium tetrachloride", "formula": "Cl4V", "spin": "doublet", "⟨S²⟩_in_ωB97M-V": 0.76, "starts_relaxed": {"by the learned potential": 16, "by DFT, until clearly higher": 5}, "in_PBE0-D3(BJ)": {"bonds_to_the_centre": [{"ligand": "Cl", "count": 4, "distances_Å": {"V–Cl": 2.124}, "bond_order": 1.05, "relaxed_force_constant_N_per_m": 277, "ligand's_intrinsic_charge_e": -0.29}], "angles_degrees": {"Cl–V–Cl": [107, 111]}, "centre's_charge_e": {"intrinsic": 1.17, "Bader": 1.88}, "centre's_intrinsic_spin_population": 1.02, "dipole_moment_D": 0.0, "highest_filled_level_eV": -8.09, "orbital_gap_eV": 3.28, "zero_point_energy_kJ_per_mol": 14.8, "entropy_at_298_K_J_per_mol_K": 364, "strongest_harmonic_infrared_bands_[cm⁻¹,km/mol]": [[122, 6], [490, 292], [524, 110]], "atoms_Å": "V 0.000 0.000 0.000; Cl -0.163 1.701 -1.262; Cl -1.080 0.291 1.806; Cl 2.024 -0.345 0.547; Cl -0.780 -1.647 -1.091"}}, {"species": "H2O", "name": "water", "formula": "H2O", "smiles": "O", "spin": "singlet"}, {"species": "VCl3(OH)", "name": "trichloro(hydroxo)vanadium", "formula": "HCl3OV", "spin": "doublet", "⟨S²⟩_in_ωB97M-V": 0.759, "starts_relaxed": {"by the learned potential": 24, "by DFT, until clearly higher": 5}, "in_PBE0-D3(BJ)": {"bonds_to_the_centre": [{"ligand": "Cl", "count": 2, "distances_Å": {"V–Cl": 2.145}, "bond_order": 0.98, "relaxed_force_constant_N_per_m": 260, "ligand's_intrinsic_charge_e": -0.35}, {"ligand": "Cl", "count": 1, "distances_Å": {"V–Cl": 2.132}, "bond_order": 1.02, "relaxed_force_constant_N_per_m": 275, "ligand's_intrinsic_charge_e": -0.32}, {"ligand": "OH", "count": 1, "distances_Å": {"V–O": 1.732}, "bond_order": 1.12, "relaxed_force_constant_N_per_m": 448, "ligand's_intrinsic_charge_e": -0.27}], "angles_degrees": {"Cl–V–Cl": [108, 110], "Cl–V–O": [107, 114]}, "centre's_charge_e": {"intrinsic": 1.28, "Bader": 1.97}, "centre's_intrinsic_spin_population": 1.02, "dipole_moment_D": 1.94, "highest_filled_level_eV": -7.87, "orbital_gap_eV": 3.6, "zero_point_energy_kJ_per_mol": 45.5, "entropy_at_298_K_J_per_mol_K": 378, "strongest_harmonic_infrared_bands_[cm⁻¹,km/mol]": [[234, 124], [491, 252], [648, 190], [801, 156], [3841, 207]], "atoms_Å": "V 0.000 0.000 0.000; Cl -1.348 -1.495 0.740; Cl -0.811 0.888 -1.761; Cl 0.240 1.499 1.515; O 1.540 -0.759 -0.225; H 2.014 -1.191 0.495"}}, {"species": "HCl", "name": "hydrogen chloride", "formula": "HCl", "smiles": "Cl", "spin": "singlet"}], "run_times": ["search over shapes, conformers and spins, with the learned potential OrbMol-v2, 4 runs (2 to 6 atoms): 9 to 25 s each on 4 vCPUs (AMD EPYC).", "PBE0-D3(BJ) relaxations and vibrations, in the DFT code, 4 runs (2 to 6 atoms): 4 to 1,490 s each on 4 vCPUs (AMD EPYC).", "single points in four functionals, with PBE0's charges and bond orders, in the DFT code, 5 runs (2 to 8 atoms): 8 to 206 s each on 4 vCPUs (AMD EPYC).", "CCSD(T) in a triple-zeta basis, and MP2 in a quadruple-zeta one, in the DFT code, 2 runs (5 to 6 atoms): 542 to 692 s each on 8 vCPUs (AMD EPYC).", "CCSD(T) in a triple-zeta basis, and MP2 in a quadruple-zeta one, in the DFT code, 2 runs (2 to 3 atoms): 3 s each on 4 vCPUs (AMD EPYC).", "search for the saddle point, with the learned potential OrbMol-v2 (8 atoms): 105 s on 4 vCPUs (AMD EPYC).", "PBE0-D3(BJ) saddle search and vibrations, in the DFT code (8 atoms): 1,438 s on 4 vCPUs (AMD EPYC).", "CCSD(T) in a triple-zeta basis, and MP2 in a quadruple-zeta one, in the DFT code (8 atoms): 1,033 s on 16 vCPUs (Intel Xeon)."]}